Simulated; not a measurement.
{"title": "Selective deposition: binding and first reactions of Ru(EtCp)₂ [bis(ethylcyclopentadienyl)ruthenium] on Co(0001), with a full layer of H in fcc hollows", "notation": "A star marks what is bound to the surface. EtCp is ethylcyclopentadienyl.", "series": [{"series": "Selective deposition: Ru(EtCp)₂ [bis(ethylcyclopentadienyl)ruthenium] on each surface", "what_changes": "the surface"}, {"series": "Selective deposition: each precursor on Co(0001), with a full layer of H in fcc hollows", "what_changes": "the precursor"}], "method": {"slab": "The slab was cut from the bulk crystal, with 4 atomic layers. The lowest 2 are held at the bulk's places. For this record DFT relaxed all but the 32 held atoms of the slab's 80 (Co₆₄H₁₆), in a periodic cell of 9.85 by 9.85 Å at 120° (0.84 nm²) that is 30 Å high.", "dft": "Plane-wave PAW DFT in our DFT code, with a cutoff of 510 eV (around which the plane waves fade out), a 3×3 mesh of k-points shifted from Γ by 0.5 and 0.5 of a step, Gaussian smearing of 0.2 eV and a dipole correction. Each gas is one molecule in a box, at the same cutoff. Structures were converged on r²SCAN+rVV10's own forces, to 0.03 eV/Å unless a doubt says otherwise, by our optimiser, in which a learned potential only chooses the next point. Each energy is then a single point with a search for lower electronic states, magnetic ones included. That search keeps the slab's magnetic order. The values on a finer k-mesh are single points on the same structures.", "search_for_poses": "Poses of the whole molecule were proposed by the learned potential PET-MAD-S 1.6.0, the learned potential PET-OMat-S 1.0.0 and another learned potential, from 320 starts and by brief heating. DFT relaxed 7 of the lowest. The bound state is the lowest that stayed whole, of those and of the reactions' own starts, and a lower one may exist.", "search_for_reactions": "The sorts of reaction were chosen by rule, from the molecule's groups and the face's sites. Each was searched with the potential PET-OMat (PET-OMat-S 1.0, learned from PBE with spin), with D3(BJ) added, from many docked starts at a few sites of each kind and from the lowest poses, by climbing from half-made bonds and by driving them. DFT followed the likeliest paths of the likeliest sorts, going by their tops and by how firmly their products are held. A product is its own path's, where one was joined, and a lower one may lie at another site. A saddle has a negative curvature in DFT, and was followed down on both sides unless its outcome says otherwise. No barrier was searched for between the gas, the bound state and a path's own start. A lower path, or another reaction altogether, may exist.", "warnings": "The optimiser's points go through the program's interface for dynamics, which can warn of a trajectory's energy whenever the search jumps to an unrelated structure. A real change of electronic state at a given structure shows against its single point, and is then listed as a doubt.", "states": "All of these are r²SCAN+rVV10's, unless a key names another method. An atom's number is its place in the cell, and a bonded neighbour is any atom within about 1.3 times the sum of the covalent radii, which at a saddle can be a mere contact. Energies count from the surface before the step, with any arriving gas far away. An imaginary wavenumber is from DFT's curvature along a direction that the optimiser's model gave, so its size is a lower limit. Atoms' moments are Hirshfeld's. Where a molecule has no bound empty level, its LUMO is a state of its box. A d band's centre is taken from 10 eV below the Fermi level to 5 eV above. The dipole is the whole cell's, and is positive where its positive end is on top. Lists of vibrations hold the other atoms still, and so can give a smaller imaginary one. Positions are those of the molecule and the atoms that hold it, with the vacuum along +z."}, "known_errors": ["This method's transition states missed our check against measurements: r²SCAN+rVV10 put 18 of 19, mostly of small molecules on silicon and metals, lower against the gas than experiments do, and was off by 0.38 eV on average (76% of their mean size, or 3.7 decades in a rate at 250 °C), and rev-vdW-DF2 by 0.30 eV (59%). A second check judged r²SCAN+rVV10's mean errors by pass marks that we fixed beforehand. Its measurements are mostly of small molecules, and its desorptions mostly of weakly bound ones, near 200 K. The 55 free-energy barriers to desorption from metals were 22% off, mostly too high, which passes, but is no better than guessing one value for all (rev-vdW-DF2 was 30% off, mostly too low, and misses). Without Au and Ag r²SCAN+rVV10's error is 32%, which would miss. The 31 on bare oxides and graphite were 18% off, which passes (rev-vdW-DF2 was 29% off, and misses). The 20 prefactors of desorption were 1.5 decades off, mostly too high, which only just passes, but is no better than guessing one value for all. The 16 free-energy barriers to a first reaction on metals were 26% off, mostly too low, which misses (rev-vdW-DF2 was 26% off, mostly too low, and misses). The 14 free-energy barriers to a layer's decomposition on metals were 51% off, mostly too high, which misses, and is no better than guessing one value for all (rev-vdW-DF2 was 50% off, and misses). The worst was four times too high, in a perfect layer that left its fragments no free site, and 3 more layers gave no value. The 10 chances that a precursor reacts at a collision were 4.2 decades off, too high in 8, which misses, and is no better than guessing one value for all (rev-vdW-DF2 was 4.0 decades off, too high in 8, and misses). About half of those references are our estimates from the dose that saturates a face, whereas the calculation is for its best site. The 12 chances that H₂ or CH₄ reacts at a collision with a metal were 1.6 decades off, too high in 12, which passes (rev-vdW-DF2 was 1.0 decades off, too high in 10, and passes). The 43 full layers' densities were 27% off, which misses. On metals the outcome was right for 42 of 43 molecules that react on heating, and 18 of 27 that leave whole, which misses. Another 5 of its slowest cases hadn't ended. No rate was checked for a precursor of Mo, Ru or Hf, on a native oxide, or for any precursor on a layer.", "In r²SCAN+rVV10, 39 bound states moved by 0.02 eV on average (1% of the binding), and by 0.2 eV at most. The tops of 34 fastest reactions moved by 0.11 eV (11% of the barrier): four were lower by 0.1 to 0.5 eV, and three were higher, the worst by 0.8 and 1.2 eV. Once a slower reaction's top fell by 0.5 eV, which made it the fastest. Both searches share their potentials and their rules for sites, so they can miss the same path.", "Four cases with cobalt's spin, three of them on its oxide, were repeated in VASP as r²SCAN+rVV10 single points. Of their 14 energies, 12 agree within 0.03 eV (by 1% of their mean size, on average). The other two are 0.4 and 1.1 eV higher in VASP (32% and 24%), which kept another spin in the first, and probably another electronic state in the second. Two repeats on the metal didn't finish.", "Outside the rates, energies are electronic ones, extrapolated to no smearing, with no zero-point, thermal or entropy terms and no spin–orbit coupling. They hold for this slab and coverage, and the slab's size wasn't varied for this case.", "The face is one ideal slab, without steps, defects or impurities other than any that its description names, and it carries one such molecule in each cell.", "These are calculated steps on ideal slabs, and no forecast of whether or where a film grows, even where the methods agree. A rule that we built on such steps called 22 of 50 published cases of selective deposition rightly (44%), where always saying “no selectivity” gets 25."], "doubts": ["A ligand's leaving with one of the face's H wasn't among the sorts that were searched, and its top might be lower.", "Some of these results are doubtful; see the notes after them."], "binding": {"value": {"quantity": "adsorption energy, which is negative where it binds. With its sign turned it's the barrier to desorption, if none lies in the way of adsorption", "eV": {"r²SCAN+rVV10": -0.97, "optB88-vdW": -1.18, "rev-vdW-DF2": -0.9, "RPBE": 0.33, "r²SCAN+rVV10 on a finer k-mesh": -0.97}}, "relaxed_poses_above_the_lowest_in_r²SCAN+rVV10_eV": "0.00, 0.00, 0.00, 0.01, 0.05, 0.05, 1.06 (it reacted). These are the relaxations' own energies, before any search for a lower magnetic state.", "held_by": "no bond or hydrogen bond, going by distances", "shortest_distances_Å": {"its H to the face's Co": 2.81}, "states": {"the surface alone": {"bonded_neighbours_Å": {"Co49": "H68 1.70, H69 1.70, H72 1.70, 9 Co at 2.43 to 2.47", "Co56": "H71 1.70, H76 1.70, H75 1.70, 9 Co at 2.43 to 2.46"}, "bader_charges_e": {"Co49": 0.28, "Co56": 0.28}, "moments_muB": {"cell": 113.69, "Co49": 1.64, "Co56": 1.64}, "work_function_eV": 4.83, "d_band_centres_from_the_fermi_level_eV": {"Co49": -2.13, "Co56": -2.13}, "cell's_moment_by_method_muB": {"r²SCAN+rVV10": 113.7, "rev-vdW-DF2": 98.8, "optB88-vdW": 98.1, "RPBE": 100.6}, "dipole_e_Å": 0.15}, "the free molecule": {"bonded_neighbours_Å": {"Ru81": "10 C at 2.18 to 2.19", "H89": "C82 1.08", "H111": "C102 1.08"}, "bader_charges_e": {"Ru81": 0.66, "H89": 0.04, "H111": 0.03}, "homo_lumo_gap_eV": {"r²SCAN+rVV10": 4.27}}, "the bound molecule": {"bonded_neighbours_Å": {"Co49": "H68 1.70, H69 1.70, H72 1.71, 9 Co at 2.43 to 2.47", "Co56": "H76 1.69, H71 1.70, H75 1.70, 9 Co at 2.43 to 2.47", "Ru81": "10 C at 2.18 to 2.19", "H89": "C82 1.08", "H111": "C102 1.08"}, "bader_charges_e": {"Co49": 0.27, "Co56": 0.27, "Ru81": 0.68, "H89": 0.04, "H111": 0.04, "sum over the atoms from the gas": 0.03}, "moments_muB": {"cell": 113.67, "Co49": 1.64, "Co56": 1.64, "Ru81": 0.01, "H89": 0.0, "H111": 0.0}, "work_function_eV": 4.41, "dipole_e_Å": 0.35}}, "vibrations": {"method": "r²SCAN+rVV10, harmonic, with imaginary wavenumbers written as negative", "moving_atoms": "C14H18Ru", "zero_point_energy_less_the_reactants_eV": -0.01, "wavenumbers_per_cm": [3226, 3226, 3217, 3215, 3207, 3206, 3202, 3202, 3093, 3092, 3078, 3078, 3044, 3042, 3008, 3006, 3004, 3003, 1497, 1497, 1481, 1480, 1477, 1475, 1469, 1461, 1416, 1414, 1400, 1390, 1389, 1383, 1381, 1369, 1331, 1324, 1282, 1277, 1243, 1240, 1229, 1224, 1073, 1070, 1065, 1057, 1053, 1051, 1048, 1047, 1030, 1022, 978, 974, 915, 905, 893, 883, 861, 848, 842, 836, 824, 823, 808, 797, 785, 779, 685, 674, 605, 604, 603, 596, 482, 471, 451, 403, 382, 364, 330, 325, 268, 251, 224, 222, 188, 148, 124, 101, 101, 71, 58, 48, 38, 29, 25, 13, 6]}, "positions_Å": "Co49 -3.69 9.25 12.03; Co56 0.00 7.11 12.03; Ru81 -2.14 8.38 17.11; C82 -0.57 7.46 15.92; C83 0.00 8.51 16.70; C84 0.75 9.70 16.17; C85 2.25 9.42 16.04; C86 -0.20 8.17 18.07; C87 -0.89 6.92 18.14; C88 -1.12 6.48 16.80; H89 -0.58 7.41 14.84; H90 0.33 9.97 15.19; H91 0.59 10.55 16.83; H92 2.69 9.19 17.01; H93 2.77 10.28 15.62; H94 2.43 8.56 15.38; H95 0.12 8.76 18.92; H96 -1.19 6.40 19.04; H97 -1.62 5.57 16.51; C98 -3.33 9.95 18.05; C99 -3.15 10.27 16.67; C100 -2.54 11.52 16.11; C101 -3.57 12.65 15.98; C102 -3.76 9.22 15.91; C103 -4.30 8.26 16.82; C104 -4.04 8.71 18.14; H105 -2.98 10.55 18.88; H106 -1.72 11.84 16.76; H107 -2.10 11.30 15.13; H108 -3.98 12.92 16.96; H109 -4.41 12.34 15.35; H110 -3.13 13.54 15.54; H111 -3.80 9.17 14.83; H112 -4.82 7.35 16.54; H113 -4.32 8.20 19.06"}, "reactions": [{"sort": "scission of one of its C–H bonds", "equation": "Ru(EtCp)₂ → C₁₄H₁₇Ru* + H*, by C–H scission", "reacting_bonds": {"where_the_path's_search_began": "at a C bonded to two C, one H and one Ru, over one Co atom", "bonds_to_break": ["C87–H96"], "pairs_that_the_search_drew_together": ["H96–Co62", "C87–Co62"]}, "outcome": "One saddle was found on the path.", "doubts": ["Some of these results are doubtful; see the notes after them."], "values": [{"quantity": "barrier, from the bound molecule to the highest saddle", "eV": {"r²SCAN+rVV10": 1.98, "optB88-vdW": 2.15, "rev-vdW-DF2": 2.04, "RPBE": 2.42, "r²SCAN+rVV10 on a finer k-mesh": 2.01}, "agreement": "The slab's 3 methods with dispersion span 0.17 eV, or 9% of r²SCAN+rVV10's value."}, {"quantity": "energy of the highest saddle, from the reactants apart", "eV": {"r²SCAN+rVV10": 1.01, "optB88-vdW": 0.96, "rev-vdW-DF2": 1.14, "RPBE": 2.75, "r²SCAN+rVV10 on a finer k-mesh": 1.04}}, {"quantity": "reaction energy with all the products on the surface, from the reactants apart", "eV": {"r²SCAN+rVV10": 0.96, "optB88-vdW": 0.91, "rev-vdW-DF2": 1.09, "RPBE": 2.71, "r²SCAN+rVV10 on a finer k-mesh": 0.99}}], "notes": ["Where two minima follow each other on the path, the saddle between them wasn't located. They can differ in conformation or in bonding."], "states": [{"state": "the path's start", "is": "a minimum", "energy_eV": -0.8, "lengths_Å": {"C87–H96": 1.08, "H96–Co62": 3.41, "C87–Co62": 4.11}}, {"state": "intermediate 1", "is": "a minimum", "energy_eV": -0.88, "lengths_Å": {"C87–H96": 1.08, "H96–Co62": 3.28, "C87–Co62": 3.96}, "bonded_neighbours_Å": {"Co62": "H65 1.69, H66 1.70, H77 1.70, 9 Co at 2.43 to 2.47", "C87": "H96 1.08, C86 1.43, C88 1.43, Ru81 2.18", "H96": "C87 1.08"}, "bader_charges_e": {"Co62": 0.28, "C87": -0.12, "H96": 0.05, "sum over the atoms from the gas": 0.03}, "moments_muB": {"cell": 113.67, "Co62": 1.63, "C87": 0.0, "H96": 0.0}, "work_function_eV": 4.35, "dipole_e_Å": 0.37}, {"state": "the saddle", "is": "a saddle", "energy_eV": 1.01, "lengths_Å": {"C87–H96": 1.86, "H96–Co62": 1.5, "C87–Co62": 1.96}, "imaginary_wavenumber_per_cm": 649, "bonded_neighbours_Å": {"Co62": "H96 1.50, H65 1.58, H77 1.58, H66 1.59, C87 1.96, Co57 2.51, Co61 2.52, Co58 2.61, Co51 2.61, Co50 2.61, Co63 2.61", "C87": "C88 1.43, C86 1.43, Co62 1.96, Ru81 2.21", "H96": "Co62 1.50"}, "bader_charges_e": {"Co62": 0.36, "C87": -0.24, "H96": -0.02, "sum over the atoms from the gas": -0.16}, "moments_muB": {"cell": 112.37, "Co62": 0.51, "C87": -0.03, "H96": 0.0}, "work_function_eV": 4.04, "dipole_e_Å": 0.52}, {"state": "the path's end", "is": "a minimum", "energy_eV": 0.96, "lengths_Å": {"C87–H96": 2.25, "H96–Co62": 1.54, "C87–Co62": 1.95}, "bonded_neighbours_Å": {"Co62": "H96 1.54, H66 1.58, H77 1.58, H65 1.58, C87 1.95, Co57 2.54, Co61 2.54, Co51 2.58, Co63 2.59, Co58 2.59, Co50 2.60", "C87": "C86 1.44, C88 1.44, Co62 1.95, Ru81 2.19", "H96": "Co62 1.54, Co57 1.80, Co61 1.81"}, "bader_charges_e": {"Co62": 0.4, "C87": -0.24, "H96": -0.14, "sum over the atoms from the gas": -0.3}, "moments_muB": {"cell": 112.34, "Co62": 0.48, "C87": -0.04, "H96": -0.01}, "work_function_eV": 4.14, "dipole_e_Å": 0.48, "other_bonds_since_the_reactants": "Co57–H96 and Co61–H96 formed"}], "vibrations_at_its_top": {"method": "r²SCAN+rVV10, harmonic, with imaginary wavenumbers written as negative", "moving_atoms": "C14H18Ru", "zero_point_energy_less_the_reactants_eV": -0.17, "wavenumbers_per_cm": [3223, 3217, 3206, 3204, 3199, 3191, 3190, 3097, 3093, 3090, 3089, 3048, 3029, 3016, 3014, 3009, 2979, 1722, 1500, 1494, 1488, 1485, 1480, 1477, 1472, 1465, 1414, 1396, 1394, 1388, 1388, 1377, 1365, 1332, 1331, 1312, 1283, 1258, 1244, 1240, 1217, 1196, 1088, 1077, 1072, 1065, 1064, 1053, 1053, 1042, 1029, 986, 981, 920, 915, 892, 873, 860, 853, 839, 836, 833, 821, 811, 791, 787, 682, 637, 622, 613, 596, 585, 581, 479, 455, 433, 406, 388, 377, 356, 347, 271, 259, 235, 233, 223, 187, 158, 135, 108, 83, 71, 67, 58, 45, 25, 21, 13, -622]}, "positions_Å": {"the saddle": "Co62 7.39 2.79 12.61; Ru81 7.41 1.57 16.21; C82 6.84 3.60 16.72; C83 8.27 3.52 16.69; C84 9.21 3.87 17.79; C85 9.64 5.34 17.70; C86 8.63 3.15 15.35; C87 7.45 3.04 14.55; C88 6.33 3.29 15.42; H89 6.24 3.86 17.59; H90 8.74 3.67 18.75; H91 10.10 3.23 17.73; H92 10.15 5.54 16.75; H93 10.33 5.60 18.51; H94 8.77 6.00 17.76; H95 9.65 3.03 15.00; H96 7.37 1.55 13.44; H97 5.29 3.28 15.13; C98 7.84 -0.54 15.78; C99 8.52 -0.17 16.98; C100 9.99 -0.25 17.25; C101 10.86 -0.15 16.00; C102 7.52 0.23 17.92; C103 6.23 0.10 17.31; C104 6.43 -0.38 15.98; H105 8.31 -0.90 14.88; H106 10.26 0.53 17.97; H107 10.20 -1.21 17.75; H108 10.66 0.78 15.47; H109 10.67 -0.97 15.31; H110 11.92 -0.18 16.26; H111 7.71 0.58 18.93; H112 5.28 0.32 17.77; H113 5.66 -0.59 15.25", "the path's end": "Co57 6.13 0.71 12.03; Co61 8.65 0.70 12.03; Co62 7.39 2.83 12.60; Ru81 7.42 1.71 16.20; C82 6.85 3.75 16.70; C83 8.28 3.66 16.66; C84 9.23 4.02 17.76; C85 9.69 5.47 17.63; C86 8.64 3.29 15.33; C87 7.45 3.13 14.53; C88 6.34 3.42 15.40; H89 6.25 4.00 17.56; H90 8.75 3.86 18.73; H91 10.09 3.35 17.72; H92 10.20 5.64 16.68; H93 10.39 5.74 18.43; H94 8.84 6.16 17.67; H95 9.66 3.16 14.98; H96 7.39 1.38 13.13; H97 5.30 3.39 15.11; C98 7.87 -0.41 15.79; C99 8.53 -0.02 17.00; C100 10.00 -0.10 17.29; C101 10.89 -0.02 16.05; C102 7.51 0.37 17.92; C103 6.24 0.23 17.29; C104 6.46 -0.25 15.96; H105 8.36 -0.77 14.89; H106 10.26 0.70 17.99; H107 10.20 -1.04 17.81; H108 10.69 0.90 15.48; H109 10.71 -0.87 15.38; H110 11.94 -0.03 16.32; H111 7.69 0.73 18.93; H112 5.28 0.45 17.73; H113 5.70 -0.47 15.23"}, "notes_on_the_results": {"doubts": ["In the saddle the molecule comes within 2.9 Å of its periodic image, so the values are those of a crowded layer."]}}, {"sort": "scission of its Ru–EtCp bond", "equation": "Ru(EtCp)₂ → Ru(EtCp)* + EtCp*", "outcome": "DFT joined no sound path from the reactants to the product. A proposed top converged to a saddle, which wasn't followed down.", "doubts": ["Some of these results are doubtful; see the notes after them."], "values": [{"quantity": "barrier, from the bound molecule to the highest saddle", "eV": {"r²SCAN+rVV10": 2.22, "optB88-vdW": 2.17, "rev-vdW-DF2": 2.29, "RPBE": 3.08, "r²SCAN+rVV10 on a finer k-mesh": 2.22}, "agreement": "The slab's 3 methods with dispersion span 0.12 eV, or 5% of r²SCAN+rVV10's value."}, {"quantity": "energy of the highest saddle, from the reactants apart", "eV": {"r²SCAN+rVV10": 1.25, "optB88-vdW": 0.99, "rev-vdW-DF2": 1.4, "RPBE": 3.41, "r²SCAN+rVV10 on a finer k-mesh": 1.26}}, {"quantity": "reaction energy with all the products on the surface, from the reactants apart", "eV": {"r²SCAN+rVV10": 0.38, "optB88-vdW": 0.31, "rev-vdW-DF2": 0.69, "RPBE": 2.18, "r²SCAN+rVV10 on a finer k-mesh": 0.4}}], "states": [{"state": "the saddle", "lengths_Å": {"Ru81–C82": 3.47, "Ru81–C83": 3.07, "Ru81–C86": 2.25, "Ru81–C87": 2.22, "Ru81–C88": 3.04, "Ru81–Co62": 5.34, "C82–Co62": 3.39}, "imaginary_wavenumber_per_cm": 24, "bonded_neighbours_Å": {"Co62": "H66 1.69, H65 1.70, H77 1.71, 9 Co at 2.41 to 2.51", "Ru81": "C98 2.10, C104 2.12, C99 2.17, C103 2.22, C87 2.22, C102 2.25, C86 2.25", "C82": "H89 1.08, C88 1.40, C83 1.41", "C83": "C82 1.41, C86 1.42, C84 1.49", "C86": "H95 1.08, C83 1.42, C87 1.44, Ru81 2.25", "C87": "H96 1.08, C88 1.43, C86 1.44, Ru81 2.22", "C88": "H97 1.08, C82 1.40, C87 1.43"}, "bader_charges_e": {"Co62": 0.29, "Ru81": 0.66, "C82": -0.06, "C83": -0.05, "C86": -0.14, "C87": -0.15, "C88": -0.06}, "moments_muB": {"cell": 113.41, "Co62": 1.63, "Ru81": 0.04, "C82": 0.0, "C83": 0.01, "C86": 0.0, "C87": 0.0, "C88": 0.01}, "work_function_eV": 3.87, "dipole_e_Å": 0.6}, {"state": "the surface after the step", "is": "a minimum", "energy_eV": 0.38, "lengths_Å": {"Ru81–C98": 5.95, "Ru81–C99": 5.69, "Ru81–C102": 5.0, "Ru81–C103": 4.82, "Ru81–C104": 5.46, "Ru81–Co64": 2.6, "C102–Co60": 4.29}, "bonded_neighbours_Å": {"Co60": "H80 1.68, H79 1.68, H75 1.69, 9 Co at 2.42 to 2.47", "Co64": "H79 1.71, 9 Co at 2.43 to 2.47, Ru81 2.60", "Ru81": "H72 1.73, H68 1.73, H67 1.73, C87 2.19, C88 2.20, C86 2.20, C82 2.21, C83 2.22, Co49 2.59, Co52 2.60, Co64 2.60", "C98": "H105 1.08, C104 1.36, C99 1.47", "C99": "C102 1.40, C98 1.47, C100 1.49", "C102": "H111 1.08, C99 1.40, C103 1.40", "C103": "H112 1.08, C102 1.40, C104 1.45", "C104": "H113 1.08, C98 1.36, C103 1.45"}, "bader_charges_e": {"Co60": 0.26, "Co64": 0.25, "Ru81": 0.46, "C98": -0.06, "C99": -0.04, "C102": -0.07, "C103": -0.06, "C104": -0.05, "sum over the atoms from the gas": 0.26}, "moments_muB": {"cell": 114.61, "Co60": 1.59, "Co64": 1.74, "Ru81": 0.12, "C98": 0.14, "C99": 0.28, "C102": -0.04, "C103": 0.33, "C104": 0.07}, "work_function_eV": 4.02, "cell's_moment_by_method_muB": {"r²SCAN+rVV10": 114.6, "rev-vdW-DF2": 99.7, "optB88-vdW": 99.1, "RPBE": 101.7}, "dipole_e_Å": 0.52, "other_bonds_since_the_reactants": "Co49–Ru81, Co52–Ru81, H67–Ru81, H68–Ru81 and H72–Ru81 formed"}], "notes_on_the_results": {"doubts": ["Its saddle is DFT's version of a proposed path's top, and wasn't joined to the reactants and the product, so a higher one may lie on the way.", "In the surface after the step the molecule comes within 2.4 Å of its periodic image, so the values are those of a crowded layer."]}}], "rates": {"about": "Rates are by transition-state theory, from each named method's energies on r²SCAN+rVV10's structures, with a value for each temperature. The spread is the range of the methods' logarithms. rev-vdW-DF2 and optB88-vdW are close kin, so their agreement shows little. Gases are ideal, with their translation, rigid rotation, symmetry number and spin. Calculated vibrations are r²SCAN+rVV10's harmonic ones, of the whole molecule and of the surface's light atoms that it engages. A small imaginary one counts as real, and any under 50 cm⁻¹ is raised to that. Estimated vibrations come from a rule of ours, which turns a gas's rigid motions into soft vibrations and is fitted to calculated ones, so their prefactors are only typical ones. On 919 calculated states, most of them outside that fit, it misses the free energy's thermal part by 12% on average (about 13-fold in a rate at 280 °C), and by far more with bulky ligands, so it's shifted to match a like calculated state where there is one. Every site is taken to cover 0.2 nm², to match the calculated one, to ignore its neighbours and to trap each molecule that strikes it while it's empty. Desorption follows from that by detailed balance. “At once” marks a constant over kT/h, about 10¹³ s⁻¹, where this theory fails and no spread is given. A reaction's rate is how fast an unreacted site is converted for good, if that were its only reaction. A product can fall back until its by-product leaves, or until a further step uses it up, which is assumed to take a second. Only the time that a site spends unreacted is counted, so a rate can exceed that step's. An H atom that splits off an arriving molecule on a metal is assumed not to return. The rate includes the wait for a molecule, so it can't exceed the collisions, and methods that all reach that limit may still differ on the barrier. Tunnelling, other conformers and a weakly bound molecule's free gliding are left out, so the spread isn't the whole error. These are single steps on an ideal face, and not rates of growth.", "celsius": [150, 250, 350, 450], "gas_pressure_Pa": 10, "log10_collisions_with_a_site_per_second": [4.2, 4.1, 4.1, 4.1], "the_whole_molecule": {"vibrations": "calculated", "entropy_of_adsorption_J_per_mol_K_at_250_C_and_1_bar": -175, "desorption": {"log10_prefactor_per_second_at_250_C": 17.1, "arrhenius_activation_energy_eV_at_250_C": {"r²SCAN+rVV10": 0.88, "rev-vdW-DF2": 0.8, "optB88-vdW": 1.09}, "log10_rate_constant_per_second": {"r²SCAN+rVV10": [6.6, 8.6, 10.0, 10.9], "rev-vdW-DF2": [7.5, 9.3, 10.6, 11.4], "optB88-vdW": [4.1, 6.6, 8.2, 9.4], "spread": [3.4, 2.7, 2.4, 2.0]}}, "log10_share_of_sites_taken_if_it_did_not_react": {"r²SCAN+rVV10": [-2.4, -4.5, -5.9, -6.9], "rev-vdW-DF2": [-3.3, -5.2, -6.5, -7.4], "optB88-vdW": [-0.2, -2.4, -4.1, -5.4], "spread": [3.1, 2.8, 2.4, 2.0]}}, "reactions": [{"equation": "Ru(EtCp)₂ → C₁₄H₁₇Ru* + H*, by C–H scission", "note": "By r²SCAN+rVV10 at 150 °C its H could return within a second, so its rate holds only if that H is carried off.", "vibrations": "calculated", "over_its_transition_state_from_the_bound_molecule": {"log10_prefactor_per_second_at_250_C": 12.6, "arrhenius_activation_energy_eV_at_250_C": {"r²SCAN+rVV10": 1.85, "rev-vdW-DF2": 1.91, "optB88-vdW": 2.02}, "log10_rate_constant_per_second": {"r²SCAN+rVV10": [-9.4, -5.2, -2.3, -0.3], "rev-vdW-DF2": [-10.1, -5.8, -2.8, -0.7], "optB88-vdW": [-11.4, -6.8, -3.7, -1.4], "spread": [2.0, 1.6, 1.4, 1.1]}}, "log10_reverse_rate_constant_per_second": {"r²SCAN+rVV10": [12.9, 13.0, 13.0, 13.1], "rev-vdW-DF2": [12.9, 12.9, 13.0, 13.1], "optB88-vdW": [12.8, 12.9, 13.0, 13.0], "spread": [0.1, 0.1, 0.0, 0.1]}, "log10_chance_that_a_colliding_molecule_reacts_before_it_leaves": {"r²SCAN+rVV10": [-16.3, -14.1, -12.6, -11.4], "rev-vdW-DF2": [-17.8, -15.4, -13.6, -12.3], "optB88-vdW": [-15.7, -13.6, -12.2, -11.1], "spread": [2.1, 1.8, 1.4, 1.2]}, "log10_rate_per_site_per_second_if_it_were_the_only_reaction": {"r²SCAN+rVV10": [-12.1, -10.0, -8.5, -7.4], "rev-vdW-DF2": [-13.7, -11.2, -9.5, -8.3], "optB88-vdW": [-11.9, -9.5, -8.1, -7.0], "spread": [1.8, 1.7, 1.4, 1.3]}}, {"equation": "Ru(EtCp)₂ → Ru(EtCp)* + EtCp*", "note": "By r²SCAN+rVV10 at 150 °C its product mostly falls back, so its rate rests on the assumed further step, and would be higher if that is quicker, as when its parts move apart on the metal or one of them desorbs.", "vibrations": "calculated and estimated", "over_its_transition_state_from_the_bound_molecule": {"log10_prefactor_per_second_at_250_C": 12.5, "log10_rate_constant_per_second": {"r²SCAN+rVV10": [-13.3, -8.4, -5.1, -2.6], "rev-vdW-DF2": [-14.2, -9.1, -5.7, -3.1], "optB88-vdW": [-12.8, -8.0, -4.7, -2.3], "spread": [1.4, 1.1, 1.0, 0.8]}}, "log10_rate_per_site_per_second_if_it_were_the_only_reaction": {"r²SCAN+rVV10": [-18.3, -17.5, -16.9, -16.4], "rev-vdW-DF2": [-22.0, -20.5, -19.4, -18.6], "optB88-vdW": [-17.8, -16.8, -16.3, -15.9], "spread": [4.2, 3.7, 3.1, 2.7]}}]}, "notes_on_the_results": {"doubts": ["The bound molecule comes within 2.9 Å of its periodic image, so its energy includes that contact."]}, "run_times": ["placing of the adsorbate's starts, by geometry alone: 7 s on 4 vCPUs (AMD EPYC).", "relaxations with a learned potential, and not DFT, 2 runs (113 atoms): 2 to 48 s each on one shared H100.", "anneals by molecular dynamics, and relaxations with a learned potential, and not DFT, 3 runs (113 atoms): 44 to 82 s each on one shared H100.", "search for poses with the learned potential PET-MAD-S 1.6.0 and D3 (113 atoms): 1,139 s on 16 vCPUs (AMD EPYC).", "search for poses with the learned potential PET-OMat-S 1.0.0 and D3 (113 atoms): 777 s on 16 vCPUs (AMD EPYC).", "r²SCAN+rVV10 relaxation in our DFT code, with the learned potential PET-OMat choosing the steps, 4 runs (80 atoms): 554 to 1,415 s each on 16 vCPUs (AMD EPYC, Intel Xeon).", "r²SCAN+rVV10 single point in our DFT code, with a search for lower electronic states, 4 runs (80 atoms): 423 to 1,977 s each on 16 vCPUs (AMD EPYC, Intel Xeon).", "r²SCAN+rVV10 relaxation of a molecule in our DFT code, with the learned potential PET-MAD choosing the steps (33 atoms): 253 s on 16 vCPUs (AMD EPYC).", "r²SCAN+rVV10 single point of a molecule in our DFT code, with a search for lower electronic states, 2 runs (33 atoms): 33 to 35 s each on 16 vCPUs (AMD EPYC).", "r²SCAN+rVV10 relaxation in our DFT code, with the learned potential PET-OMat choosing the steps, 10 runs (113 atoms): 504 to 2,811 s each on 32 vCPUs (AMD EPYC, Intel Xeon).", "r²SCAN+rVV10 single point in our DFT code, with a search for lower electronic states, 10 runs (113 atoms): 284 to 1,327 s each on 32 vCPUs (AMD EPYC, Intel Xeon).", "search for the step's paths with the learned potential PET-OMat and D3(BJ), 2 runs (113 atoms): 1,485 to 7,752 s each on 16 vCPUs (AMD EPYC, Intel Xeon).", "r²SCAN+rVV10 search for saddles and their ends in our DFT code, with the learned potential PET-OMat choosing the steps, 2 runs (113 atoms): 10,724 to 54,077 s each on 32 vCPUs (AMD EPYC, Intel Xeon).", "search for the lowest product with the learned potential PET-OMat and D3(BJ) (113 atoms): 480 s on 16 vCPUs (AMD EPYC).", "r²SCAN+rVV10 search near a path's top in our DFT code, with the learned potential PET-OMat choosing the steps, 2 runs (113 atoms): 741 to 1,166 s each on 32 vCPUs (AMD EPYC).", "rev-vdW-DF2 single point in our DFT code, with a search for lower electronic states, 3 runs (113 atoms): 178 to 414 s each on 32 vCPUs (AMD EPYC, Intel Xeon).", "optB88-vdW single point in our DFT code, with a search for lower electronic states, 3 runs (113 atoms): 256 to 748 s each on 32 vCPUs (AMD EPYC, Intel Xeon).", "RPBE single point in our DFT code, with a search for lower electronic states, 3 runs (113 atoms): 127 to 213 s each on 32 vCPUs (AMD EPYC, Intel Xeon).", "r²SCAN+rVV10 single point in our DFT code, with a search for lower electronic states, 4 runs (80 to 113 atoms): 629 to 929 s each on 60 vCPUs (AMD EPYC, Intel Xeon).", "rev-vdW-DF2 single point of a molecule in our DFT code, with a search for lower electronic states (33 atoms): 31 s on 16 vCPUs (Intel Xeon).", "optB88-vdW single point of a molecule in our DFT code, with a search for lower electronic states (33 atoms): 23 s on 16 vCPUs (AMD EPYC).", "RPBE single point of a molecule in our DFT code, with a search for lower electronic states (33 atoms): 12 s on 16 vCPUs (AMD EPYC).", "rev-vdW-DF2 single point in our DFT code, with a search for lower electronic states (80 atoms): 624 s on 16 vCPUs (Intel Xeon).", "optB88-vdW single point in our DFT code, with a search for lower electronic states (80 atoms): 198 s on 16 vCPUs (Intel Xeon).", "RPBE single point in our DFT code, with a search for lower electronic states (80 atoms): 541 s on 16 vCPUs (Intel Xeon).", "rev-vdW-DF2 single points on 3 structures in our DFT code, with a search for lower electronic states (113 atoms): 391 s on 32 vCPUs (AMD EPYC).", "optB88-vdW single points on 3 structures in our DFT code, with a search for lower electronic states (113 atoms): 432 s on 32 vCPUs (AMD EPYC).", "RPBE single points on 3 structures in our DFT code, with a search for lower electronic states (113 atoms): 1,813 s on 32 vCPUs (Intel Xeon).", "r²SCAN+rVV10 single points on 3 structures in our DFT code, with a search for lower electronic states (113 atoms): 1,520 s on 60 vCPUs (AMD EPYC).", "r²SCAN+rVV10 force constants by finite differences in our DFT code, 12 runs (113 atoms): 2,303 to 5,286 s each on 32 vCPUs (AMD EPYC, Intel Xeon).", "r²SCAN+rVV10 force constants by finite differences in our DFT code, 2 runs (33 to 80 atoms): 1,606 to 1,744 s each on 16 vCPUs (Intel Xeon)."]}